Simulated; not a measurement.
{"formula": "K2SrMgBr6", "space_group": "P2_1/c", "property": "Bader charges", "method": {"name": "r²SCAN+rVV10, with Bader's analysis of the density", "program": "our DFT code", "known_error": "In our tests on over 100 crystals, our DFT code's and VASP's mean charges of an element differed by 0.01 e in the median, and by about 0.3 e at most, in perchlorates, where our DFT code's match a calculation with all the electrons."}, "notes": ["A Bader charge is not an oxidation state: in a salt it's usually smaller, and in an alloy it also counts how the atoms share the space.", "Our own script averages the atoms' charges, and gives any maximum of the density on a bond between two like atoms of a non-metal or metalloid to those atoms.", "The remaining notes are on the crystal's structure and ground state.", "The gap of a halide in r²SCAN+rVV10 is typically 25 to 35% too narrow, by our tests."], "values": {"mean_charges_e": {"K": 0.85, "Sr": 1.58, "Mg": 1.72, "Br": -0.83}, "mean_basin_volumes_Å3": {"K": 21.9, "Sr": 19.1, "Mg": 6.0, "Br": 41.5}}, "structure": {"cell": {"a": 7.416, "b": 7.926, "c": 13.057, "beta": 124.04}, "sites": [["K", "4e", 0.2841, 0.084, 0.7535], ["Sr", "2a", 0, 0, 0], ["Mg", "2d", 0.5, 0, 0.5], ["Br", "4e", 0.1567, 0.0274, 0.2667], ["Br", "4e", 0.2556, 0.6784, 0.0535], ["Br", "4e", 0.385, 0.2088, 0.056]], "relaxed_in": "r²SCAN+rVV10", "starting_structure": "a calculated one from the Alexandria database"}, "ground_state": {"method": "r²SCAN+rVV10", "program": "our DFT code", "energy_above_hull_meV_per_atom": 29, "magnetic_order": "none"}, "run_times": {"this_property": ["Our DFT code, r²SCAN+rVV10 single point with Bader charges (20 atoms, 72 k-points): 25 s on 16 vCPUs (Intel Xeon)."]}}